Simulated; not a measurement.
{"formula": "Ba3RhO6", "space_group": "C2/m", "property": "relaxed structure and formation energy", "method": {"name": "r²SCAN", "program": "dft", "known_error": "On oxides and halides in our tests, it missed measured formation enthalpies by 0.07 eV per atom and volumes by 1% on average. Its competing phases and elements may have used any of our builds. Put on one zero, their energies agreed within 0.13 meV per atom in nine of ten, but about one magnetic run in fifty ended in another state."}, "notes": ["A learned potential took the relaxation's first steps, and DFT finished it. No distortion of lower symmetry was looked for, except any that an order of spins or orbitals brings, so the crystal may be unstable against one.", "The hull is built from a list of measured and predicted phases of these elements, in the same method. Most of those were relaxed by a learned potential and then loosely by DFT, which in a few left the potential's cell as it was.", "In our tests the cohesive energies of 22 transition metals missed by 0.4 eV per atom on average, and a compound carries its elements' errors in proportion.", "A label such as Ba1 counts that element's sites, in the structure's order.", "The formation energy is relative to bcc Ba, fcc Rh and O₂ molecules.", "Our list of phases has no other structure of this formula, so none was compared.", "Its gap is called direct or indirect in the zone of the magnetic cell, which is twice as large as the crystal's primitive cell and folds its bands.", "The calculation leaves out spin–orbit coupling, which is strong on Rh, and can change or remove the moments, and with them the order and any gap.", "r²SCAN can choose the wrong magnetic order, or give one to a crystal that really has none."], "caution": "Some of these results are doubtful; see the notes after them.", "values": {"formation_energy_eV_per_atom": -2.096, "energy_above_hull_meV_per_atom": 43, "cohesive_energy_eV_per_atom": 4.96, "band_gap_eV": 0.52, "gap_is_direct": false, "least_direct_gap_eV": 0.8, "density_g_per_cm3": 6.08, "volume_Å3_per_atom": 16.68, "magnetic_order": "antiferromagnetic", "kind_of_order_is_decided_in_this_method": true, "net_moment_μB_per_formula_unit": 0.0, "dimensions_of_bonding": 3, "is_polar": false, "nearest_neighbours_Å": {"Rh–O": 1.93, "Ba–O": 2.55}, "neighbours": {"Ba1": "6 O (4 at 2.55 and 2 at 2.58 Å) [BaO₆ octahedron, angles 81 to 99°]", "Ba2": "9 O at 2.68 to 3.30 Å [1 more O at 3.61 Å]", "Rh": "6 O at 1.93 Å [RhO₆ octahedron]", "O1": "1 Rh at 1.93 Å and 4 Ba (1 at 2.58, 1 at 2.78 and 2 at 3.10 Å)", "O2": "1 Rh at 1.93 Å and 4 Ba (3 at 2.55 to 2.77 and 1 at 3.30 Å)"}, "shortest_distances_of_other_pairs_Å": {"Ba–Rh": 3.68, "Ba–Ba": 3.75}, "lowest_mixture_of_other_formulas": [{"formula": "Ba5Rh2O9", "space_group": "P321", "share_of_atoms": 0.457, "formation_energy_eV_per_atom": -2.247, "structure_is_by_analogy": true}, {"formula": "BaO2", "space_group": "I4/mmm", "share_of_atoms": 0.3, "formation_energy_eV_per_atom": -2.087, "structure_is_from": "the Materials Project"}, {"formula": "Ba4Rh3O10", "space_group": "P2_1/c", "share_of_atoms": 0.243, "formation_energy_eV_per_atom": -2.0, "structure_is_by_analogy": true}], "energy_above_that_mixture_meV_per_atom": 43}, "structure": {"cell": {"a": 10.429, "b": 6.042, "c": 6.323, "beta": 123.17}, "sites": [["Ba", "2a", 0, 0, 0], ["Ba", "4i", 0.2403, 0, 0.725], ["Rh", "2d", 0, 0.5, 0.5], ["O", "4i", 0.2931, 0, 0.2062], ["O", "8j", 0.0545, 0.2745, 0.3455]], "relaxed_in": "r²SCAN", "before_relaxation": {"source": "a calculated one from the Alexandria database", "space_group": "C2/m", "cell": {"a": 10.571, "b": 6.143, "c": 6.402, "beta": 122.92}, "sites": [["Ba", "2a", 0, 0, 0], ["Ba", "4i", 0.2402, 0, 0.7221], ["Rh", "2d", 0, 0.5, 0.5], ["O", "4i", 0.2931, 0, 0.2019], ["O", "8j", 0.0569, 0.274, 0.3466]]}}, "notes_on_the_results": {"notes": ["Through its 6 O, Ba1 shares faces with 2 Ba, edges with 6 Ba, and corners with 6 Rh. Through its 9 O, Ba2 shares faces with 2 Ba and 2 Rh, edges with 7 Ba and 1 Rh, and corners with 6 Ba and 1 Rh. Through its 6 O, Rh shares faces with 4 Ba, edges with 2 Ba, and corners with 8 Ba.", "The relaxed crystal is itself among the listed phases, one from Alexandria.", "Without a U, the gap in r²SCAN of a compound with moments on an open d shell can be several times too narrow."]}, "run_times": {"relaxation_and_ground_state": ["The learned potential PET-MAD, first guess at the structure, which DFT may not use (10 atoms): 14 s on 4 vCPUs (Intel Xeon).", "r²SCAN single point, 6 runs (10 atoms): from 10 s (5×5×5 k-mesh, light settings) to 16 s (120 k-points, spin-polarised, light settings) on 4 vCPUs (AMD EPYC), summing to 73 s.", "r²SCAN single point, 7 runs (spin-polarised): from 8 s (20 atoms, 60 k-points, light settings) to 17 s (20 atoms, 108 k-points) on 16 vCPUs (AMD EPYC), summing to 75 s.", "r²SCAN relaxation (10 atoms, 5×5×5 k-mesh, spin-polarised, 4 steps): 11 s on 16 vCPUs (AMD EPYC).", "r²SCAN single point with band energies, 2 runs (20 atoms, 108 k-points, spin-polarised): 23 s (bands at 53 k-points) and 51 s (bands at 225 k-points) on 16 vCPUs (AMD EPYC).", "Together these used 48 vCPU-minutes."]}}